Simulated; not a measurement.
{"formula": "Sr2PdO3", "space_group": "Immm", "property": "vacancy", "of": {"defect": "O vacancy", "site": ["O", "2d", 0.5, 0, 0.5], "charge": 0}, "method": {"name": "r²SCAN supercell, relaxed in a fixed cell", "program": "our DFT code", "known_error": "In 25 pure metals the vacancy's energy was 0.3 eV from the measured one on average and up to 1.1 eV off, and O's in twelve oxides 0.8 eV and up to 1.9; no alloy or metallic compound was checked, and of magnetic compounds only two oxides, whose O vacancies were 0.3 and 0.9 eV too high."}, "notes": ["It is in a supercell of 90 atoms that repeats every 12.0 Å.", "In the compound the chemical potential of O is at most its element's, and wherever it is lower, the vacancy costs less by as much.", "Only the neutral defect was calculated, though in a crystal with a gap a charged one may cost less.", "An element's sites are numbered in the order in which the structure lists them."], "caution": "The crystal's structure or ground state is in some doubt; see the notes after the results.", "structure": {"cell": {"a": 3.533, "b": 4, "c": 12.797}, "sites": [["Sr", "4i", 0, 0, 0.353], ["Pd", "2a", 0, 0, 0], ["O", "2d", 0.5, 0, 0.5], ["O", "4i", 0, 0, 0.1602]], "relaxed_in": "r²SCAN", "starting_structure": "a measured one from the Crystallography Open Database"}, "values": {"formation_energy_with_its_atom_put_in_its_element_eV": 3.11, "the_same_with_no_atom_moved_eV": 3.75, "element_as": "O₂ molecules", "change_of_net_moment_muB": 0.0}, "ground_state": {"method": "r²SCAN", "program": "our DFT code", "energy_above_hull_meV_per_atom": 0, "magnetic_order": "none"}, "repeats": [{"of": "a vacancy", "report": ["Vacancy of O, by VASP in r²SCAN, with the atoms where our DFT code left them: 3.10 eV, against O₂ molecules. VASP was run without spin, since the first relaxation ended with no moment, so it doesn't check the moment.", "It ran on the relaxation's k-points, where it gave 3.13 eV, and takes the first calculation's correction for finer ones. Its own bands weren't checked for crowding by electrons or holes.", "The repeat keeps the first calculation's atoms and supercell, so it doesn't show whether a lower form was missed, or test the supercell's size."]}], "notes_on_the_results": {"notes": ["Of the sites that DFT relaxed, the cheapest is O1.", "Relaxing moves the nearest atoms: 2 Pd by 0.29 Å inwards. The only distance that shortens by 0.4 Å or more, to under 3.6 Å, is Pd–Pd, from 4.00 to 3.42 Å.", "The crystal's gap in r²SCAN is 0.58 eV, and the vacancy leaves no level deep in it, and no free electrons or holes. Its filled levels lie in the valence band or near it, so any electrons that it frees lie that low, which doesn't rule out a deep donor.", "A learned potential (PET-OMat) gave DFT its first guesses. It finds the crystal itself ready to distort, which may be its own error, so it didn't look for other minima, and one may be lower. Also relaxed: O2, 0.89 eV higher (its largest move is Pd's 0.41 Å).", "The remaining notes are on the crystal's structure and ground state.", "In our tests on compounds of Rh, Ir, Pd, Pt or Au with oxygen or a halogen, so narrow a gap in r²SCAN was typically 45 to 65% narrower than HSE06's, which may itself be too wide."]}, "run_times": {"this_property": ["The learned potential PET-OMat, relaxations of a supercell with a vacancy (89 atoms, 2 defect positions): 52 s on 16 vCPUs (AMD EPYC).", "Our DFT code, r²SCAN relaxation in a fixed cell, 4 runs (2×2×2 k-mesh): from 36 s (90 atoms, 6 steps) to 76 s (89 atoms, 8 steps) on 16 vCPUs (AMD EPYC), summing to 3.9 min.", "Our DFT code, r²SCAN single point, 10 runs: from 27 s (89 atoms, 2×2×2 k-mesh) to 81 s (89 atoms, 2×2×2 k-mesh, spin-polarised) on 16 vCPUs, summing to 8.9 min.", "Our DFT code, r²SCAN single point (6 atoms, 120 k-points): 5 s on 4 vCPUs (AMD EPYC).", "Together these used 3.7 vCPU-hours.", "Its runs, timed or not, include those on the perfect crystal, but not any shared ones behind its element's energy."]}}